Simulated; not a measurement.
{"material": "amorphous Hf₄₂Si₃₄Al₂₄ oxide", "nominal_atomic_percent": {"Al": 8.33, "Hf": 14.58, "O": 65.28, "Si": 11.81}, "how_its_cells_were_made": "The learned potential PET-MAD-S 1.6 cooled 6 melts of about 100 atoms (starting temperature 3900 to 4500 K) at 85 to 99 K/ps, with its pressure corrected to DFT's, to 45% of their starting temperature, and then to 300 K in a few ps. VASP, in r²SCAN+rVV10 without spin, then relaxed each glass's atoms and volume at 0 K. Springs kept the hot anions from pairing. So fast a quench leaves more disorder than a real glass has, and the composition may really crystallise or unmix.", "cell": "Number 4 of 6. One cell's values scatter about the glass's.", "atoms_in_the_cell": {"Al": 10, "Hf": 14, "O": 65, "Si": 11}, "structure": {"method": "A learned potential's quench, last relaxed in r²SCAN+rVV10 by our DFT code.", "cubic_cell_side_angstrom": 10.904, "positions_angstrom": {"Al": [[10.26, 7.31, 4.28], [2.42, 7.39, 3.24], [8.8, 5.28, 3.27], [3.43, 1.84, 1.72], [5.1, 6.21, 4.16], [1.13, 10.08, 10.49], [8.18, 7.05, 8.68], [7.23, 1.22, 5.74], [9.37, 9.44, 7.08], [5.34, 7.59, 10.19]], "Hf": [[1.47, 2.47, 9.69], [0.29, 7.33, 9.18], [5.74, 3.31, 3.01], [4.48, 4.12, 10.7], [6.21, 9.6, 7.79], [10.01, 4.98, 0.28], [5.01, 9.35, 4.74], [0.77, 4.03, 2.97], [8.7, 2.18, 3.03], [3.24, 8.47, 7.98], [1.39, 0.69, 6.83], [4.33, 0.91, 9.78], [6.2, 10.61, 1.93], [9.7, 9.68, 1.77]], "O": [[6.24, 0.46, 9.0], [5.91, 2.17, 5.0], [2.66, 10.4, 0.4], [9.61, 8.13, 8.33], [1.42, 7.43, 7.26], [5.85, 5.65, 2.68], [1.11, 2.97, 7.67], [9.17, 6.14, 9.83], [4.33, 9.93, 8.8], [9.68, 3.98, 2.02], [10.66, 9.17, 0.16], [10.66, 2.38, 3.71], [6.56, 9.73, 3.65], [2.96, 2.22, 0.01], [7.73, 1.93, 7.27], [10.63, 10.77, 7.18], [4.76, 8.59, 6.65], [4.15, 3.53, 1.69], [1.94, 3.98, 4.5], [4.18, 1.88, 3.39], [8.21, 10.38, 8.08], [3.31, 5.78, 0.22], [1.76, 1.9, 2.38], [5.04, 2.73, 9.46], [2.72, 4.07, 9.23], [8.49, 1.07, 4.58], [4.89, 8.81, 0.53], [0.59, 6.5, 0.23], [10.33, 3.11, 10.35], [3.98, 0.06, 5.26], [3.54, 2.54, 5.98], [0.66, 5.43, 8.57], [2.0, 5.84, 2.54], [6.51, 3.91, 1.0], [7.83, 8.56, 6.45], [6.76, 8.04, 9.17], [7.82, 9.9, 1.16], [6.18, 7.02, 5.18], [6.8, 1.62, 2.44], [4.18, 9.95, 2.69], [0.15, 10.69, 2.91], [8.5, 1.44, 9.83], [9.85, 8.1, 2.82], [1.14, 4.27, 0.89], [4.09, 7.16, 9.06], [4.5, 4.62, 4.63], [8.61, 6.57, 4.68], [9.47, 1.22, 1.34], [8.25, 5.92, 1.59], [2.42, 0.94, 8.69], [7.78, 6.14, 7.24], [7.71, 3.9, 3.66], [10.35, 8.52, 5.77], [0.26, 0.78, 10.27], [2.77, 4.97, 6.73], [5.94, 6.08, 10.89], [2.45, 8.21, 1.72], [1.59, 8.9, 9.27], [1.26, 7.66, 4.53], [10.53, 5.56, 3.71], [4.8, 0.84, 0.85], [6.31, 10.67, 6.13], [1.47, 0.98, 4.92], [3.96, 7.52, 4.03], [2.03, 9.64, 6.37]], "Si": [[1.91, 5.75, 0.9], [7.72, 0.97, 8.52], [3.19, 4.05, 5.46], [1.06, 8.39, 6.0], [0.81, 1.12, 3.48], [7.61, 7.03, 5.91], [6.71, 5.49, 1.28], [3.53, 9.34, 1.32], [9.79, 1.59, 10.73], [1.8, 4.48, 7.94], [4.38, 1.56, 4.97]]}}, "density": {"method": "The volume that VASP's r²SCAN+rVV10 gave after the learned potential's quench.", "known_error": "It was 4% from the measured density (root mean square) in 45 oxide glasses and dense films.", "g_per_cm3": 5.27}, "thermal_conductivity": {"method": "Calculated by the harmonic theory of Allen and Feldman, in r²SCAN+rVV10 without spin, by our plane-wave PAW DFT code. That relaxed the cell's atoms again at its volume, to 0.003 eV/Å, and found its force constants by perturbation theory, at 500 eV and Γ. They were interpolated to 4×4×4 wavevectors, with the long-ranged forces of the Born charges. A mode's diffusivity sums its couplings to the others by the heat flux, and we gave that sum's delta function a Gaussian's standard deviation of 1.4 meV, which is four spacings of the lower half of the modes. The modes have Bose–Einstein statistics, and the structure is frozen at every temperature. Anharmonicity, the long free paths of sound waves, any electrons' heat and a film's interfaces are left out.", "known_error": "It usually reads low, and it failed its check on films. For about 55 bulk oxide glasses at room temperature, it gave a median 0.8 of the measured value, and 0.65 to 1.1 for eight in ten. About a quarter of those were measured as diffusivities, which we multiplied by our own heat capacities. For 19 oxide and nitride films the median was 0.8 too, but that range was 0.5 to 1.6, and it predicted the changes between one laboratory's films no better than assuming none. In–Zn and In–Ga–Zn oxides read 0.45 to 0.75, and no oxide of Hf or Zr could be checked. Other temperatures are nearly unchecked, and the cold values can be much lower still, as Si₃N₄'s was at 100 K.", "at_300_k_w_per_m_k": 0.711, "along_x_y_and_z_at_300_k_w_per_m_k": [0.759, 0.616, 0.759], "by_temperature_w_per_m_k": {"100 K": 0.339, "150 K": 0.476, "200 K": 0.579, "250 K": 0.655, "300 K": 0.711, "400 K": 0.787, "500 K": 0.832, "600 K": 0.86}}, "dielectric_response": {"method": "Perturbation theory in r²SCAN+rVV10 by our DFT code, on a shifted 2×2×2 mesh, with the ions' part from the harmonic modes at Γ. One soft mode can dominate that part in a cell.", "known_error": "These weren't themselves checked against measurements. In 356 oxide cells both constants were a median 2% above those of a method in VASP, whose static constant erred by about 25% against measured oxides. That one was 1.6 to 1.8 times too high for five of nine films with much La or Zr, and only 0.4 to 0.6 of the four highest measured constants, those of Nb₂O₅, SrTa₂O₆, LaLuO₃ and a bismuth borate.", "electronic_dielectric_constant": 3.08, "static_dielectric_constant": 9.43, "mean_born_charges_e": {"Al": 2.92, "Hf": 4.48, "O": -1.96, "Si": 3.25}}, "run_times": ["r²SCAN+rVV10 relaxation, perturbation theory with a field and Allen–Feldman sums in our DFT code (100 atoms): 615 s on 16 vCPUs (AMD EPYC)."]}